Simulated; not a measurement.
{"title": "The residual resistivity of Rh (fcc) with Al on sites of Rh, 2.9 for each 100 of all its sites", "composition, at.%": {"Rh": 97.1, "Al": 2.9}, "the perfect crystal": "Rh (fcc), Fm-3m (225)", "series": ["The residual resistivity of Rh (fcc) with Al on sites of Rh", "The residual resistivity of Rh (fcc) with defects, about 3 for each 100 of all the crystal's sites", "The residual resistivity of metals with Al on sites of the host, about 3 for each 100 of all the crystal's sites"], "method": "The Kubo–Greenwood formula, summed by our own script on the levels and velocities of plane-wave PAW DFT in VASP 6.6.1, in r²SCAN, PBEsol and LDA, all on structures that PBEsol relaxed at 400 eV on 2×2×2 k-points. Each method has one self-consistent run on each cell, on 8 other inequivalent k-points, at 400 eV, with a Gaussian smearing of 0.1 eV and the PBE PAW datasets Al and Rh. The runs have no spin, and no moments were tried. A periodic cell conducts perfectly by itself, so each one's conductivity, as a mean over directions, was summed with an added scattering rate η of 0.1 to 0.5 eV (a Lorentzian's half width), and fitted to 1/(ρ + aη) + cη. The result is the cells' mean ρ, and the extrapolation is our own. The atoms are at rest, so it leaves out phonons, as well as grain boundaries, surfaces, spin–orbit coupling and localisation beyond the cell.", "structures found by": "Three supercells of different shapes each had 208 Rh sites. In each, 6 random Rh atoms were replaced by Al. Each cell was shaken and relaxed on the learned potential PET-MAD, and PBEsol then relaxed its atoms and its cell. The disorder is frozen in, and wasn't annealed. We didn't calculate whether the crystal would hold so much, or would hold it in this form, so a real film may instead have other defects, clusters or a second phase.", "our tests": "We compared about 680 of our results with about 3 defects for each 100 sites, in PBEsol, with the dilute limit by another method and program, which they needn't match exactly. In hosts with ample carriers, about 530 defects with no spin gave a median of 0.99 times that limit, with four fifths between 0.78 and 1.22 times, and all between 0.3 and 2.5. Another 70 weak scatterers, whose limit is under 5 µΩ·cm, gave 0.8 to 2.3 times, and 34 that were run with spin 0.2 to 1.9. In semimetals and other hosts with few carriers, 46 gave 0.1 to 3.3 times. That leaves out the cases that we call unresolved and ten whose guests lay in another place, and no larger amount was compared. The functionals share these errors, so their spread is no bound on them.", "lab check": "This method narrowly passed its lab check on crystals. r²SCAN (or PBEsol, for three with moments) was off by a factor of 1.32 on average, where our limit for passing is 1.35, against the measured residual resistivities of 21 crystals with 2 to 26% of vacancies or solutes. It gave 0.6 to 1.3 times the measured value, but 3.5 times for one nitride whose perfect crystal is unstable. It put in the right order all ten pairs that differ only in amount, and whose measured values differ by over 20%. None had interstitials or exchanged atoms, and none was of NiAl, TiN, Ru, Mo, Rh or Ir.", "results": {"r²SCAN": {"the residual resistivity, in µΩ·cm": 9.4, "the same from each cell alone, µΩ·cm": [8.8, 9.2, 10.1], "the same from η of 0.2 to 0.6 eV, µΩ·cm": 9.9, "the same for the perfect crystal, which should give zero, µΩ·cm": 0.3, "states at the Fermi level, per eV and atom": 1.1, "the perfect crystal's states there": 1.1}, "PBEsol": {"the residual resistivity, in µΩ·cm": 9.6, "the same from each cell alone, µΩ·cm": [9.2, 9.6, 10.2], "the same from η of 0.2 to 0.6 eV, µΩ·cm": 10.3, "the same for the perfect crystal, which should give zero, µΩ·cm": 0.3, "states at the Fermi level, per eV and atom": 1.2, "the perfect crystal's states there": 1.2}, "LDA": {"the residual resistivity, in µΩ·cm": 9.6, "the same from each cell alone, µΩ·cm": [9.1, 9.6, 10.2], "the same from η of 0.2 to 0.6 eV, µΩ·cm": 10.3, "the same for the perfect crystal, which should give zero, µΩ·cm": 0.3, "states at the Fermi level, per eV and atom": 1.2, "the perfect crystal's states there": 1.2}}, "the methods' range, as % of their mean": 2, "the resistivity over the number of defects for each 100 of all the sites, µΩ·cm": {"r²SCAN": 3.3, "PBEsol": 3.3, "LDA": 3.3}, "each element's rough share of the states at the Fermi level within the atoms' spheres, in r²SCAN, %": {"Rh": 100, "Al": 0}, "the relaxed cells, in PBEsol": {"density, g/cm³": 12.4, "the perfect crystal's density, g/cm³": 12.7, "swelling over the perfect crystal with as many sites, % by volume (unsure by 0.5 points or more)": 0.0, "the largest principal strain of any cell against the perfect crystal, at equal volumes, % (unsure by up to 2 points)": 0.1, "rms move of the atoms from their sites, Å": 0.01, "shortest and typical distance from an atom of the first element to the nearest of the second, Å": {"Al–Al": [2.8, 4.16], "Al–Rh": [2.61, 2.65], "Rh–Rh": [2.63, 2.66]}}, "the first cell": {"vectors, Å": [[3.777, -9.439, 9.439], [3.774, -7.559, -11.334], [13.201, 5.659, 0.004]], "atoms, Å": [["Al", 15.09, -0.01, -3.78], ["Al", 11.32, -7.56, 7.56], ["Al", 3.78, -1.93, -1.94], ["Al", 11.31, 1.89, 1.88], ["Al", 3.78, 0.09, 0.0], ["Al", 3.77, -1.93, 1.94], ["Rh", 16.99, -3.79, -9.44], ["Rh", 16.98, -5.69, -7.56], ["Rh", 16.98, -7.56, -5.67], ["Rh", 15.09, -11.34, -3.78], ["Rh", 16.98, -9.45, -3.78], ["Rh", 18.86, -7.57, -3.77], ["Rh", 15.1, -13.21, -1.9], ["Rh", 16.98, -11.34, -1.89], ["Rh", 18.87, -9.45, -1.89], ["Rh", 11.33, -5.67, -9.45], ["Rh", 13.2, -3.78, -9.45], ["Rh", 15.09, -1.91, -9.44], ["Rh", 9.43, -9.45, -7.55], ["Rh", 11.32, -7.56, -7.55], ["Rh", 13.21, -5.67, -7.56], ["Rh", 15.1, -3.8, -7.58], ["Rh", 9.43, -11.33, -5.67], ["Rh", 11.33, -9.45, -5.66], ["Rh", 13.2, -7.56, -5.67], ["Rh", 15.09, -5.67, -5.67], ["Rh", 16.97, -3.79, -5.66], ["Rh", 9.43, -13.22, -3.78], ["Rh", 11.31, -11.33, -3.78], ["Rh", 13.2, -9.45, -3.78], ["Rh", 15.09, -7.56, -3.79], ["Rh", 16.98, -5.68, -3.78], ["Rh", 9.43, -15.09, -1.89], ["Rh", 11.33, -13.23, -1.89], ["Rh", 13.2, -11.34, -1.89], ["Rh", 15.09, -9.45, -1.89], ["Rh", 16.98, -7.57, -1.89], ["Rh", 15.09, -11.32, 0.01], ["Rh", 16.98, -9.45, 0.0], ["Rh", 18.87, -7.57, 0.01], ["Rh", 5.69, -7.57, -9.46], ["Rh", 7.53, -5.66, -9.42], ["Rh", 9.44, -3.78, -9.44], ["Rh", 5.65, -9.45, -7.55], ["Rh", 7.55, -7.56, -7.55], ["Rh", 9.44, -5.67, -7.55], ["Rh", 11.32, -3.78, -7.55], ["Rh", 13.21, -1.9, -7.55], ["Rh", 15.08, -0.01, -7.55], ["Rh", 5.67, -11.34, -5.66], ["Rh", 7.55, -9.44, -5.68], ["Rh", 9.43, -7.56, -5.67], ["Rh", 11.31, -5.67, -5.66], ["Rh", 13.21, -3.78, -5.67], ["Rh", 15.09, -1.88, -5.66], ["Rh", 7.54, -11.33, -3.79], ["Rh", 9.44, -9.45, -3.78], ["Rh", 11.32, -7.56, -3.77], ["Rh", 13.21, -5.67, -3.78], ["Rh", 15.1, -3.78, -3.78], ["Rh", 7.54, -13.21, -1.89], ["Rh", 9.43, -11.34, -1.89], ["Rh", 11.32, -9.44, -1.88], ["Rh", 13.21, -7.56, -1.89], ["Rh", 15.09, -5.67, -1.89], ["Rh", 16.98, -3.78, -1.89], ["Rh", 7.55, -15.11, 0.0], ["Rh", 9.43, -13.22, 0.0], ["Rh", 11.32, -11.33, 0.0], ["Rh", 13.21, -9.45, 0.0], ["Rh", 15.09, -7.56, -0.01], ["Rh", 16.98, -5.68, 0.0], ["Rh", 13.2, -11.33, 1.89], ["Rh", 15.08, -9.45, 1.88], ["Rh", 16.97, -7.56, 1.89], ["Rh", 3.77, -7.56, -7.55], ["Rh", 5.67, -5.67, -7.57], ["Rh", 7.55, -3.77, -7.54], ["Rh", 5.66, -7.56, -5.67], ["Rh", 7.54, -5.66, -5.66], ["Rh", 9.44, -3.78, -5.66], ["Rh", 11.32, -1.89, -5.66], ["Rh", 13.2, -0.01, -5.66], ["Rh", 5.67, -9.46, -3.78], ["Rh", 7.55, -7.56, -3.78], ["Rh", 9.44, -5.67, -3.78], ["Rh", 11.31, -3.79, -3.77], ["Rh", 13.21, -1.9, -3.78], ["Rh", 5.66, -11.34, -1.89], ["Rh", 7.55, -9.45, -1.89], ["Rh", 9.43, -7.55, -1.89], ["Rh", 11.32, -5.67, -1.89], ["Rh", 13.2, -3.78, -1.89], ["Rh", 15.09, -1.9, -1.89], ["Rh", 7.55, -11.33, 0.0], ["Rh", 9.44, -9.45, 0.0], ["Rh", 11.32, -7.55, 0.0], ["Rh", 13.21, -5.67, 0.0], ["Rh", 15.09, -3.79, 0.0], ["Rh", 7.55, -13.22, 1.89], ["Rh", 9.43, -11.33, 1.89], ["Rh", 11.32, -9.44, 1.89], ["Rh", 13.21, -7.55, 1.89], ["Rh", 15.1, -5.67, 1.89], ["Rh", 16.97, -3.78, 1.89], ["Rh", 13.21, -9.44, 3.78], ["Rh", 15.1, -7.56, 3.77], ["Rh", 16.97, -5.68, 3.77], ["Rh", 3.78, -5.68, -5.68], ["Rh", 5.65, -3.78, -5.67], ["Rh", 7.55, -1.9, -5.69], ["Rh", 3.78, -7.55, -3.77], ["Rh", 5.66, -5.67, -3.78], ["Rh", 7.54, -3.78, -3.78], ["Rh", 9.42, -1.89, -3.77], ["Rh", 11.32, -0.01, -3.77], ["Rh", 13.2, 1.88, -3.78], ["Rh", 5.67, -7.56, -1.89], ["Rh", 7.55, -5.68, -1.89], ["Rh", 9.43, -3.78, -1.89], ["Rh", 11.33, -1.91, -1.89], ["Rh", 13.19, -0.02, -1.89], ["Rh", 5.66, -9.45, 0.0], ["Rh", 7.55, -7.56, 0.0], ["Rh", 9.43, -5.66, 0.0], ["Rh", 11.32, -3.78, 0.0], ["Rh", 13.2, -1.9, 0.0], ["Rh", 15.08, -0.01, -0.01], ["Rh", 5.66, -11.32, 1.88], ["Rh", 7.55, -9.44, 1.89], ["Rh", 9.43, -7.55, 1.89], ["Rh", 11.32, -5.67, 1.89], ["Rh", 13.21, -3.78, 1.89], ["Rh", 15.09, -1.91, 1.89], ["Rh", 7.55, -11.33, 3.78], ["Rh", 9.44, -9.44, 3.77], ["Rh", 11.32, -7.55, 3.78], ["Rh", 13.21, -5.67, 3.78], ["Rh", 15.09, -3.78, 3.78], ["Rh", 13.21, -7.55, 5.67], ["Rh", 15.09, -5.66, 5.68], ["Rh", 16.98, -3.78, 5.66], ["Rh", 15.09, 1.88, -5.66], ["Rh", 3.77, -3.79, -3.79], ["Rh", 5.67, -1.89, -3.79], ["Rh", 7.54, 0.0, -3.79], ["Rh", 3.77, -5.67, -1.9], ["Rh", 5.66, -3.78, -1.89], ["Rh", 7.53, -1.88, -1.89], ["Rh", 9.42, -0.01, -1.88], ["Rh", 11.31, 1.88, -1.88], ["Rh", 13.21, 3.77, -1.88], ["Rh", 3.78, -7.55, -0.01], ["Rh", 5.67, -5.67, 0.01], ["Rh", 7.54, -3.78, 0.0], ["Rh", 9.42, -1.89, 0.0], ["Rh", 11.31, 0.0, 0.01], ["Rh", 13.2, 1.88, 0.01], ["Rh", 5.67, -7.56, 1.89], ["Rh", 7.55, -5.68, 1.88], ["Rh", 9.43, -3.78, 1.89], ["Rh", 11.32, -1.89, 1.89], ["Rh", 13.19, -0.01, 1.89], ["Rh", 5.66, -9.45, 3.77], ["Rh", 7.54, -7.55, 3.76], ["Rh", 9.44, -5.66, 3.77], ["Rh", 11.32, -3.77, 3.77], ["Rh", 13.2, -1.89, 3.78], ["Rh", 15.09, -0.01, 3.78], ["Rh", 5.66, -11.35, 5.66], ["Rh", 7.55, -9.44, 5.66], ["Rh", 9.44, -7.55, 5.66], ["Rh", 11.32, -5.67, 5.67], ["Rh", 13.21, -3.79, 5.67], ["Rh", 15.09, -1.89, 5.67], ["Rh", 13.2, -5.67, 7.55], ["Rh", 15.11, -3.76, 7.55], ["Rh", 1.89, -3.79, -1.89], ["Rh", 5.64, -0.01, -1.89], ["Rh", 3.77, -3.81, -0.01], ["Rh", 5.59, -1.86, 0.0], ["Rh", 7.52, 0.0, 0.0], ["Rh", 9.42, 1.89, 0.0], ["Rh", 11.33, 3.77, 0.0], ["Rh", 3.77, -5.67, 1.89], ["Rh", 5.66, -3.78, 1.89], ["Rh", 7.52, -1.9, 1.9], ["Rh", 9.43, 0.0, 1.89], ["Rh", 3.78, -7.55, 3.77], ["Rh", 5.66, -5.66, 3.78], ["Rh", 7.54, -3.78, 3.78], ["Rh", 9.42, -1.89, 3.77], ["Rh", 11.31, 0.0, 3.78], ["Rh", 5.67, -7.56, 5.67], ["Rh", 7.55, -5.66, 5.65], ["Rh", 9.43, -3.78, 5.66], ["Rh", 11.32, -1.9, 5.67], ["Rh", 5.68, -9.45, 7.55], ["Rh", 7.56, -7.55, 7.55], ["Rh", 9.43, -5.67, 7.55], ["Rh", 1.96, -1.86, 0.0], ["Rh", 5.67, 1.91, 0.01], ["Rh", 1.88, -3.78, 1.88], ["Rh", 5.65, 0.0, 1.89], ["Rh", 3.77, -3.79, 3.78], ["Rh", 3.78, -5.68, 5.68], ["Rh", 3.78, -7.55, 7.55], ["Rh", 0.03, -0.01, 0.0]]}, "run_times": ["relaxations with the learned potential PET-MAD, and not DFT, 4 runs (208 atoms): 31 to 39 s each on 4 vCPUs (AMD EPYC).", "PBEsol relaxation, in VASP, 4 runs (208 atoms): 1,520 to 3,710 s each on 32 vCPUs (AMD EPYC, Intel Xeon).", "r²SCAN single point with optical matrix elements, in VASP, 6 runs (208 atoms): 2,583 to 6,064 s each on 32 vCPUs (AMD EPYC).", "PBEsol single point with optical matrix elements, in VASP, 6 runs (208 atoms): 1,540 to 9,554 s each on 32 vCPUs (AMD EPYC, Intel Xeon).", "LDA single point with optical matrix elements, in VASP, 6 runs (208 atoms): 1,987 to 5,675 s each on 32 vCPUs (AMD EPYC, Intel Xeon)."]}